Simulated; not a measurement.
{"formula": "Sr2Cr3O8", "space_group": "P-1", "property": "lattice thermal conductivity", "of": {"temperature_K": 300}, "method": {"name": "the phonons' Boltzmann equation with three-phonon, four-phonon and isotope scattering but none by spins, and wave-like tunnelling between branches, on forces from r²SCAN+U", "program": "The DFT code, phono3py 4.13 and FourPhonon 1.3, with our own scripts for the force constants", "known_error": "In our test of r²SCAN near 300 K on 44 crystals that are bonded in three dimensions, it lay typically 13% above single crystals' measured values and 50% above polycrystals', and one in ten was off by a factor of 2. None of those was a metal or a magnet, or held hydrogen."}, "notes": ["The crystal is taken as perfectly ordered, and any mixing of its elements on one kind of site, as in a solid solution, would usually lower the conductivity, and greatly if their masses differ widely.", "The conductivity is a mean over directions, for the perfect lattice as it is at 0 K, whether or not that survives to this temperature.", "The force constants were fitted to the forces in 142 randomly displaced supercells, with Born charges found by perturbation theory with PBEsol+U, on the crystal as relaxed in that, with a U of 2.8 eV on Cr.", "The forces are those of the ferromagnetic state that was calculated, at 0 K. Heat that the spins carry is left out, and so is their scattering of phonons. That scattering would lower the lattice's part, above all where the spins are disordered. In our test at 300 K, MnF₂, MnO and MnTe, and NiO and Fe₂O₃ with a U, came out at 0.7 to 1.4 times their measured conductivities, but Cr₂O₃ at 3.4 times.", "The strongest bonds set the cubic forces' share, which says little of a loosely held atom.", "The carriers' medians are weighted by the heat that each mode carries, and that of the free path needn't be the product of the other two. These medians follow whichever modes still carry the heat, so more scattering can raise them.", "Branches are counted from the lowest at each wavevector.", "The phonons' mesh has 693 wavevectors, and a listed mode's share of the heat is that of all its equivalent wavevectors together. The modes nearest Γ also stand for the longer waves that the mesh misses, so their shares, and those of the lowest frequencies, depend on the mesh.", "Tunnelling between branches is in the conductivity, and is left out of the shares of the heat and of the medians.", "An element's sites are numbered in the order in which the structure lists them.", "The heat capacity and the diffusivity too are the vibrations' alone.", "Wavevectors q are in the reciprocal axes of the conventional cell.", "The remaining notes are on the crystal's structure and ground state.", "r²SCAN+U can choose the wrong magnetic order, or give one to a crystal that really has none.", "With a U, an order of the d orbitals can distort a crystal far more than it really does."], "caution": "The crystal's structure or ground state is in some doubt; see the notes after the results.", "structure": {"cell": {"a": 5.065, "b": 5.984, "c": 6.46, "alpha": 63.52, "beta": 72.38, "gamma": 89.98}, "sites": [["Sr", "2i", 0.1762, 0.7194, 0.5519], ["Cr", "1a", 0, 0, 0], ["Cr", "2i", 0.4895, 0.2609, 0.9973], ["O", "2i", 0.1106, 0.6963, 0.1743], ["O", "2i", 0.1231, 0.121, 0.1923], ["O", "2i", 0.4017, 0.0902, 0.8114], ["O", "2i", 0.4806, 0.5845, 0.796]], "relaxed_in": "r²SCAN+U (U = 1 eV on Cr)", "starting_structure": "a guess, made by putting other elements into a known structure and scaling its cell"}, "values": {"conductivity_W_per_m_K": 7.7, "conductivity_by_axis_W_per_m_K": {"a": 8.4, "b": 7.1, "c": 7.2}, "principal_conductivities_W_per_m_K": [7.0, 7.4, 8.8], "isotopically_pure_conductivity_W_per_m_K": 7.7, "conductivity_in_100_nm_grains_W_per_m_K": 4.7, "conductivity_by_axis_within_one_100_nm_grain_W_per_m_K": {"a": 5.4, "b": 4.7, "c": 4.0}, "frequency_below_which_heat_is_carried_in_100_nm_grains_cm-1": {"50%": 82, "90%": 240}, "percent_of_heat_by_the_lowest_three_branches_in_100_nm_grains": 72, "lattice_thermal_diffusivity_mm2_per_s": 3.1, "isochoric_heat_capacity_MJ_per_m3_K": 2.48, "heat_carriers": {"median_free_path_nm": 51, "median_speed_km_per_s": 3.5, "median_lifetime_ps": 13, "percent_of_heat_capacity_that_carries_half_the_heat": 0.64}, "frequency_below_which_heat_is_carried_cm-1": {"50%": 60, "90%": 182}, "percent_of_heat_by_frequency_cm-1": {"0 to 50": 37, "50 to 100": 41, "100 to 150": 9, "150 to 200": 4, "200 to 250": 3, "250 to 300": 1, "over 300": 4}, "percent_of_heat_by_branch": {"1": 27, "2": 30, "3": 25, "4": 2, "5": 2, "6": 1, "7 to 39": 13}, "modes_that_carry_the_most_heat": [{"branch": 1, "at": "q = (0, 1/9, 0)", "equivalent_wavevectors": 2, "frequency_cm-1": 23, "speed_km_per_s": 4.4, "lifetime_ps": 89, "percent_of_heat": 2.9}, {"branch": 2, "at": "q = (1/11, 0, 1/7)", "equivalent_wavevectors": 2, "frequency_cm-1": 33, "speed_km_per_s": 3.9, "lifetime_ps": 99, "percent_of_heat": 2.8}, {"branch": 3, "at": "q = (0, 0, 1/7)", "equivalent_wavevectors": 2, "frequency_cm-1": 58, "speed_km_per_s": 6.5, "lifetime_ps": 36, "percent_of_heat": 2.8}, {"branch": 3, "at": "q = (1/11, 0, 0)", "equivalent_wavevectors": 2, "frequency_cm-1": 44, "speed_km_per_s": 6.8, "lifetime_ps": 38, "percent_of_heat": 2.7}, {"branch": 3, "at": "q = (0, 1/9, 0)", "equivalent_wavevectors": 2, "frequency_cm-1": 47, "speed_km_per_s": 6.6, "lifetime_ps": 32, "percent_of_heat": 2.4}, {"branch": 1, "at": "q = (1/11, 0, 0)", "equivalent_wavevectors": 2, "frequency_cm-1": 22, "speed_km_per_s": 3.5, "lifetime_ps": 100, "percent_of_heat": 2.0}, {"branch": 3, "at": "q = (0, 1/9, 1/7)", "equivalent_wavevectors": 2, "frequency_cm-1": 49, "speed_km_per_s": 6.2, "lifetime_ps": 26, "percent_of_heat": 1.9}, {"branch": 3, "at": "q = (1/11, −1/9, 0)", "equivalent_wavevectors": 2, "frequency_cm-1": 60, "speed_km_per_s": 6.6, "lifetime_ps": 25, "percent_of_heat": 1.7}], "heat_capacity_weighted_anharmonic_linewidth_percent_of_frequency": 1.9, "cubic_forces_at_classical_thermal_displacements_percent_of_harmonic": 15, "four_phonon_percent_of_heat_carrying_phonons_scattering": 4, "tunnelling_percent_of_conductivity": 4}, "ground_state": {"method": "r²SCAN+U", "program": "dft", "energy_above_hull_meV_per_atom": 85, "magnetic_order": "ferromagnetic", "kind_of_order_is_decided_in_this_method": false}, "notes_on_the_results": {"notes": ["The direction of the lowest principal value lies 26° from b.", "The conductivity would be 4% higher without four-phonon scattering, and unchanged in the relaxation-time approximation.", "Our own correction for the longest sound waves, which phono3py's mesh samples poorly, gives 16% of the conductivity.", "The grains' walls are taken to scatter every phonon. The conductivity in grains includes 0.33 W/(m K) of tunnelling, which was calculated again with the walls' scattering added to the modes' widths. The values by axis within one grain include tunnelling.", "Tunnelling isn't calculated again for the mean values without four-phonon scattering and with one isotope of each element, but is held at 0.33 W/(m K).", "By the fitted force constants, the lowest optical mode at Γ is 125 cm⁻¹, with 53% of its kinetic energy on Sr, 35% on Cr (28% on Cr2) and 12% on O; and the lowest mode of the waves that double the cell, at q = (1/2, 1/2, 1/2), is 65 cm⁻¹, with 62% of its kinetic energy on Sr, 27% on O (13% on O4) and 11% on Cr. A mode can be low because its atoms are heavy, so these shares needn't show which atom is held most loosely.", "A separate calculation of its harmonic spectrum, by frozen waves, found no imaginary mode at its own wavevectors.", "The remaining notes are on the crystal's structure and ground state.", "The crystal's relaxation began in space group C2/m with 13 atoms in the primitive cell, and didn't keep that symmetry.", "The magnetic order is undecided, since the lowest states are too close to rank with confidence.", "The gap depends on the order: in r²SCAN+U and on the same k-points, another state, with opposed spins and no net moment, has a gap that is 0.16 eV wider.", "In our tests on oxides of tetravalent or pentavalent Cr, so narrow a gap in r²SCAN with a U was typically a quarter of HSE06's. So it may be several times too narrow, though the only one that we could set against measurement was too wide."]}, "run_times": {"this_property": ["Drawing of randomly displaced supercells: 2 s on 4 vCPUs (AMD EPYC).", "r²SCAN+U single point, 146 runs (spin-polarised): from 14 s (39 atoms, 12 k-points) to 2.0 min (65 atoms, 16 k-points) on 16 vCPUs, summing to 81 min.", "PBEsol+U single point, 7 runs (13 atoms, spin-polarised): from 8 s (36 k-points, light settings) to 24 s (64 k-points) on 4 vCPUs, summing to 1.8 min.", "PBEsol+U single point (13 atoms, 288 k-points, spin-polarised): 19 s on 16 vCPUs (AMD EPYC).", "PBEsol+U search for the lowest filling of the orbitals, 2 runs (13 atoms, 3×3×3 k-mesh, spin-polarised, light settings): 11 to 61 s each on 4 vCPUs (AMD EPYC).", "PBEsol+U relaxation, 2 runs (13 atoms, spin-polarised): 17 s (280 k-points, 2 steps) and 29 s (120 k-points, 9 steps) on 16 vCPUs (AMD EPYC).", "PBEsol+U single point with band energies, 3 runs (13 atoms, 280 k-points, spin-polarised): from 17 s (bands at 45 k-points) to 25 s (bands at 397 k-points) on 16 vCPUs (AMD EPYC), summing to 60 s.", "PBEsol+U DFPT permittivity and Born charges with their ground state (13 atoms, 280 k-points, further k-points of its own for the field's response, spin-polarised): 2.6 min on 16 vCPUs (AMD EPYC).", "phono3py and FourPhonon, phonon Boltzmann transport with three-phonon scattering and randomly sampled four-phonon processes, after a fit of force constants to given forces (13 atoms, 693 three-phonon q-points): 7.4 min on 16 vCPUs (AMD EPYC).", "Together these used 25 vCPU-hours."]}}